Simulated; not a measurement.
{"formula": "W0.476Mo0.524Si2", "space_group": "I4/mmm", "property": "random alloy", "of": {"alloy": "W1-xMoxSi2", "x": 0.524}, "method": {"name": "r²SCAN on a special quasirandom cell of 63 atoms, at 0 K and without the entropy of mixing", "program": "The DFT code, and icet 4.0 for the arrangement", "known_error": "We have no test on such alloys, and in our tests on six alloys of two metals, the mixing energy missed the measured or fitted one by 17 meV per atom on average, and by 48 in Cu–Au."}, "notes": ["Neither end member was found to have moments, and the cell was calculated without spin.", "The distances are means over each shared site's 10 nearest atoms.", "The formation energy is relative to bcc Mo, bcc W and diamond Si.", "Our list of phases has no other structure of this formula, so none was compared."], "structure": {"cell": {"a": 3.207, "c": 7.812}, "sites": [[{"W": 0.476, "Mo": 0.524}, "2a", 0, 0, 0], ["Si", "4e", 0, 0, 0.3351]], "relaxed_in": "r²SCAN", "starting_structure": "one between the relaxed WSi2 and MoSi2, both begun in the structure of WSi2, which is a measured one from the Crystallography Open Database"}, "values": {"mixing_energy_meV_per_atom": -0.9, "interaction_parameter_eV_per_shared_site": -0.011, "formation_energy_eV_per_atom": -0.396, "density_g_per_cm3": 8.02, "volume_Å3_per_atom": 13.39, "volume_above_vegards_law_percent": 0.0, "mean_nearest_neighbour_distances_Å": {"W–Si": 2.61, "Mo–Si": 2.61}}, "ground_state": {"method": "r²SCAN", "program": "dft", "energy_above_hull_meV_per_atom": 0}, "notes_on_the_results": {"notes": ["The mixing energy takes the end members on the cell's own k-points, and would be −0.9 meV per atom with them on their usual meshes. In our tests on small cells of metals, the k-points left errors of up to 4 meV per atom in the mixing energy.", "The structure is the supercell's average, in WSi2's symmetry, and the atoms lie up to 0.01 Å from its sites. A learned potential took the relaxation's first steps, and DFT finished it."]}, "run_times": {"this_property": ["r²SCAN single point, 10 runs (3 atoms): from 1 s (864 k-points, light settings) to 31 s (2,520 k-points) on 4 vCPUs, summing to 92 s.", "r²SCAN single point (63 atoms, 120 k-points): 6.0 min on 16 vCPUs (AMD EPYC).", "r²SCAN relaxation, 2 runs (3 atoms, 972 k-points, 6 steps): 21 to 37 s each on 4 vCPUs (Intel Xeon).", "r²SCAN relaxation, 3 runs: from 14 s (3 atoms, 5,400 k-points, 5 steps) to 10 min (63 atoms, 48 k-points, 5 steps) on 16 vCPUs, summing to 11 min.", "r²SCAN single point with band energies, 2 runs (3 atoms, 1,125 k-points, bands at 399 k-points): 4 s each on 4 vCPUs.", "r²SCAN single point with density of states (3 atoms, 4,000 k-points): 6 s on 4 vCPUs (Intel Xeon).", "r²SCAN+SOC single point with density of states (3 atoms, 4,000 k-points): 12 s on 16 vCPUs (Intel Xeon).", "The learned potential PET-MAD, first guess at the structure, which DFT may not use (3 atoms): 13 s on 4 vCPUs (Intel Xeon).", "The learned potential PET-MAD, relaxations of the shaken end members, with the choice of their supercell (63 atoms): 31 s on 4 vCPUs (Intel Xeon).", "icet and the learned potential PET-MAD, search for a special quasirandom structure, and its relaxation to start DFT from (63 atoms): 31 s on 4 vCPUs (Intel Xeon).", "Together these used 4.8 vCPU-hours.", "Of these, the runs added for a random alloy's supercell used 4.8 vCPU-hours.", "Its runs, timed or not, include those on its pure end members."]}}